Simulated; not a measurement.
{"formula": "TiFe5Co6", "space_group": "Cmmm", "property": "plasma frequency and Fermi velocity", "method": {"name": "r²SCAN", "program": "The DFT code and BoltzTraP2 26.3.1", "known_error": "In our tests on 28 metals, its plasma frequencies missed the measured ones by 13% in the median and were mostly too high, most of all in the magnets Fe and FeSn, at 1.7 and 2.6 times the measured."}, "notes": ["BoltzTraP2 interpolated the bands from 4450 irreducible k-points. The sums over the Fermi surface are at 300 K, without spin–orbit coupling. The plasma frequency is Drude's, unscreened. All electrons are taken to have one mean free path λ, which isn't calculated. Correlations that make electrons heavier are left out.", "These are the figures of the magnetic order that is given, and can change much with that order.", "The remaining notes are on the crystal's structure and ground state.", "r²SCAN puts the magnetic metals Cr, Fe and Co too low in energy beside many of their compounds, so one that has been made can seem unstable, most of all where that element is among its competing phases.", "r²SCAN can give a metal moments that are too large, or that the real one lacks, and can choose the wrong order."], "values": {"plasma_frequency_eV": 4.3, "rms_fermi_velocity_1e5_m_per_s": 4.49, "resistivity_times_mean_free_path_1e-16_ohm_m2": 13.1, "lowest_plasma_frequency_eV": 4.18, "highest_plasma_frequency_eV": 4.51, "resistivity_times_mean_free_path_along_best_axis_1e-16_ohm_m2": 12.5, "resistivity_times_mean_free_path_along_worst_axis_1e-16_ohm_m2": 13.8, "spin_polarisation_of_current_percent": 54}, "structure": {"cell": {"a": 4.042, "b": 12.144, "c": 5.739}, "sites": [["Ti", "2a", 0, 0, 0], ["Fe", "2d", 0, 0, 0.5], ["Fe", "4i", 0, 0.3321, 0], ["Fe", "4j", 0, 0.3342, 0.5], ["Co", "4l", 0, 0.5, 0.2562], ["Co", "8n", 0, 0.1687, 0.2532]], "relaxed_in": "r²SCAN", "starting_structure": "a calculated one from the Alexandria database"}, "ground_state": {"method": "r²SCAN", "program": "dft", "energy_above_hull_meV_per_atom": 20, "magnetic_order": "ferrimagnetic"}, "notes_on_the_results": {"notes": ["The plasma frequency is 4.51 eV along a, 4.21 along c and 4.18 along b, with a root mean square of 4.30.", "The resistivity times λ is 12.5 × 10⁻¹⁶ Ω m² along a, 13.3 along b and 13.8 along c, with a harmonic mean of 13.1.", "The mean plasma frequency is 3.77 eV for the majority spin and 2.07 eV for the minority spin, which add in squares. In these sums the two spins have 0.22 and 0.19 states per eV and atom, with root-mean-square velocities of 5.40 and 3.14 × 10⁵ m/s. With one relaxation time, the current's spin polarisation is 54%, in favour of the majority spin."]}, "run_times": {"this_property": ["r²SCAN single point with band energies, 28 runs (12 atoms, 576 k-points, spin-polarised): from 19 s (bands at 279 k-points) to 92 s (bands at 320 k-points) on 16 vCPUs, summing to 25 min.", "BoltzTraP2, band interpolation and Boltzmann transport, 4 runs (12 atoms, 13 bands): from 7 s (102 irreducible k-points) to 25 s (1,672 irreducible k-points) on 4 vCPUs (AMD EPYC), summing to 53 s.", "BoltzTraP2, band interpolation and Boltzmann transport (12 atoms, 13 bands, 4,450 irreducible k-points): 79 s on 32 vCPUs (Intel Xeon).", "Together these used 7.5 vCPU-hours."]}}